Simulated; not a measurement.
{"formula": "NaCaAlF6", "space_group": "P321", "property": "band gap under pressure", "method": {"name": "r²SCAN, from cells of slightly less and more volume with the shape and atoms relaxed, at 0 K", "program": "dft", "known_error": "In our tests of r²SCAN on nine mostly stiff crystals without moments, the gap's dE/d ln V was on average 1.0 eV from the measured one and its dE/dP 7 meV per GPa, though a soft crystal's error per GPa can be many times that."}, "notes": ["The remaining notes are on the crystal's structure and ground state.", "The gap of a halide in r²SCAN is typically 25 to 35% too narrow, by our tests."], "values": {"gap_slope_with_pressure_meV_per_GPa": 81.0, "gap_slope_with_log_volume_eV": -5.3, "least_direct_gap_slope_with_log_volume_eV": -5.69, "hydrostatic_bulk_modulus_GPa": 65.4}, "structure": {"cell": {"a": 8.913, "c": 5.055}, "sites": [["Na", "3e", 0.2877, 0, 0], ["Ca", "3f", 0.6284, 0, 0.5], ["Al", "1b", 0, 0, 0.5], ["Al", "2d", "1/3", "2/3", -0.0004], ["F", "6g", 0.0852, 0.8913, 0.2992], ["F", "6g", 0.1428, 0.5542, 0.2076], ["F", "6g", 0.2248, 0.7492, 0.7919]], "relaxed_in": "r²SCAN", "starting_structure": "a measured one from the Crystallography Open Database"}, "ground_state": {"method": "r²SCAN", "program": "dft", "energy_above_hull_meV_per_atom": 0, "band_gap_eV": 8.17, "magnetic_order": "none"}, "notes_on_the_results": {"notes": ["With 2% less and more volume (steps of 0.02 in ln V), and the shape and atoms relaxed, the pressure changes by +1.36 and −1.26 GPa, which is a bulk modulus of 65.4 GPa. Each 1% of volume changes a by 0.34% and c by 0.33%.", "The r²SCAN gap changes by +105 meV when squeezed and by −107 meV when stretched, so dE/d ln V is −5.30 eV and dE/dP is 81.0 meV per GPa.", "The least direct gap changes by +113 meV when squeezed and by −114 meV when stretched, so its dE/d ln V is −5.69 eV and its dE/dP is 87.0 meV per GPa."]}, "run_times": {"this_property": ["r²SCAN relaxation in a fixed cell, 5 runs (27 atoms, 144 k-points): from 20 s (2 steps) to 45 s (3 steps) on 16 vCPUs (AMD EPYC), summing to 2.8 min.", "r²SCAN single point with band energies, 3 runs (27 atoms, 36 k-points): from 27 s to 33 s (both of those: bands at 16 k-points) on 4 vCPUs (AMD EPYC), summing to 89 s.", "Together these used 50 vCPU-minutes."]}}